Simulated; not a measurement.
{"formula": "CdZn3S4", "space_group": "P-43m", "property": "lattice thermal conductivity", "of": {"temperature_K": 600}, "method": {"name": "the phonons' Boltzmann equation with three-phonon, four-phonon and isotope scattering, and wave-like tunnelling between branches, on forces from r²SCAN", "program": "The DFT code, phono3py 4.13 and FourPhonon 1.3, with our own scripts for the force constants", "known_error": "In our test of r²SCAN near 300 K on 44 crystals that are bonded in three dimensions, it lay typically 13% above single crystals' measured values and 50% above polycrystals', and one in ten was off by a factor of 2."}, "notes": ["Cd and Zn are ordered here on sites with like surroundings, over which a real sample may mix them at random. The conductivity is the ordered model's. Scattering by disorder is left out, so the disordered alloy's may be several times lower, above all where it mixes unlike masses.", "The conductivity is a mean over directions, for the perfect lattice as it is at 0 K, whether or not that survives to this temperature.", "The force constants were fitted to the forces in 78 randomly displaced supercells, with Born charges found by perturbation theory with r²SCAN.", "The strongest bonds set the cubic forces' share, which says little of a loosely held atom.", "The carriers' medians are weighted by the heat that each mode carries, and that of the free path needn't be the product of the other two. These medians follow whichever modes still carry the heat, so more scattering can raise them.", "Branches are counted from the lowest at each wavevector.", "The phonons' mesh has 1,331 wavevectors, and a listed mode's share of the heat is that of all its equivalent wavevectors together. The modes nearest Γ also stand for the longer waves that the mesh misses, so their shares, and those of the lowest frequencies, depend on the mesh. The four-phonon rates are sampled at random, so the lifetime and share of a mode that is scattered mostly that way can be far off.", "Tunnelling between branches is in the conductivity, and is left out of the shares of the heat and of the medians.", "The grains' walls are taken to scatter every phonon.", "Wavevectors q are in the reciprocal axes of the conventional cell.", "The remaining notes are on the crystal's structure and ground state.", "The gap in r²SCAN is typically 20 to 30% too narrow, by our tests."], "values": {"conductivity_W_per_m_K": 6.2, "isotopically_pure_conductivity_W_per_m_K": 6.3, "conductivity_in_100_nm_grains_W_per_m_K": 3.2, "frequency_below_which_heat_is_carried_in_100_nm_grains_cm-1": {"50%": 53, "90%": 130}, "percent_of_heat_by_the_lowest_three_branches_in_100_nm_grains": 69, "lattice_thermal_diffusivity_mm2_per_s": 3.2, "isochoric_heat_capacity_MJ_per_m3_K": 1.93, "heat_carriers": {"median_free_path_nm": 97, "median_speed_km_per_s": 2.6, "median_lifetime_ps": 34, "percent_of_heat_capacity_that_carries_half_the_heat": 0.62}, "frequency_below_which_heat_is_carried_cm-1": {"50%": 40, "90%": 97}, "percent_of_heat_by_frequency_cm-1": {"0 to 20": 14, "20 to 40": 37, "40 to 60": 28, "60 to 80": 8, "80 to 100": 4, "100 to 120": 2, "120 to 140": 4, "over 140": 4}, "percent_of_heat_by_branch": {"1": 31, "2": 27, "3": 25, "4": 1, "5": 1, "6": 2, "7 to 24": 12}, "modes_that_carry_the_most_heat": [{"branch": 3, "at": "q = (1/11, 1/11, 0)", "equivalent_wavevectors": 12, "frequency_cm-1": 40, "speed_km_per_s": 4.8, "lifetime_ps": 61, "percent_of_heat": 8.5}, {"branch": 3, "at": "q = (1/11, 0, 0)", "equivalent_wavevectors": 6, "frequency_cm-1": 26, "speed_km_per_s": 4.7, "lifetime_ps": 96, "percent_of_heat": 7.2}, {"branch": 2, "at": "q = (1/11, 0, 0)", "equivalent_wavevectors": 6, "frequency_cm-1": 16, "speed_km_per_s": 2.8, "lifetime_ps": 200, "percent_of_heat": 5.5}, {"branch": 1, "at": "q = (1/11, 0, 0)", "equivalent_wavevectors": 6, "frequency_cm-1": 16, "speed_km_per_s": 2.8, "lifetime_ps": 200, "percent_of_heat": 5.5}, {"branch": 1, "at": "q = (2/11, 1/11, 0)", "equivalent_wavevectors": 24, "frequency_cm-1": 28, "speed_km_per_s": 2.7, "lifetime_ps": 56, "percent_of_heat": 3.7}, {"branch": 3, "at": "q = (2/11, 1/11, 0)", "equivalent_wavevectors": 24, "frequency_cm-1": 59, "speed_km_per_s": 4.1, "lifetime_ps": 18, "percent_of_heat": 2.8}, {"branch": 1, "at": "q = (1/11, 1/11, 0)", "equivalent_wavevectors": 12, "frequency_cm-1": 15, "speed_km_per_s": 1.9, "lifetime_ps": 120, "percent_of_heat": 2.7}, {"branch": 2, "at": "q = (2/11, 1/11, 0)", "equivalent_wavevectors": 24, "frequency_cm-1": 37, "speed_km_per_s": 2.6, "lifetime_ps": 39, "percent_of_heat": 2.5}], "heat_capacity_weighted_anharmonic_linewidth_percent_of_frequency": 3.4, "cubic_forces_at_classical_thermal_displacements_percent_of_harmonic": 29, "four_phonon_percent_of_heat_carrying_phonons_scattering": 31, "tunnelling_percent_of_conductivity": 3}, "structure": {"cell": {"a": 5.511}, "sites": [["Cd", "1a", 0, 0, 0], ["Zn", "3c", 0, 0.5, 0.5], ["S", "4e", 0.2625, 0.2625, 0.2625]], "relaxed_in": "r²SCAN", "starting_structure": "a calculated one from the Materials Project"}, "ground_state": {"method": "r²SCAN", "program": "dft", "energy_above_hull_meV_per_atom": 18, "magnetic_order": "none"}, "notes_on_the_results": {"notes": ["The conductivity would be 50% higher without four-phonon scattering, and unchanged in the relaxation-time approximation.", "Our own correction for the longest sound waves, which phono3py's mesh samples poorly, gives 14% of the conductivity.", "Tunnelling isn't calculated again for the mean values without four-phonon scattering, with one isotope of each element and in grains, but is held at 0.21 W/(m K).", "By the fitted force constants, the lowest optical mode at Γ is 72 cm⁻¹, with 49% of its kinetic energy on Cd, 35% on Zn and 15% on S; and the lowest mode of the waves that double the cell, at R, is 54 cm⁻¹, with 69% of its kinetic energy on Cd, 17% on S and 14% on Zn.", "A separate calculation of its harmonic spectrum, by frozen waves, found no imaginary mode at its own wavevectors."]}, "run_times": {"this_property": ["Drawing of randomly displaced supercells: 1 s on 4 vCPUs (AMD EPYC).", "r²SCAN single point, 48 runs: from 8 s (40 atoms, 9 k-points) to 18 s (40 atoms, 18 k-points) on 16 vCPUs, summing to 9.6 min.", "r²SCAN single point, 34 runs: from 12 s (24 atoms, 9 k-points) to 55 s (32 atoms, 12 k-points) on 4 vCPUs (AMD EPYC), summing to 14 min.", "r²SCAN DFPT permittivity and Born charges with their ground state (8 atoms, 5×5×5 k-mesh, further k-points of its own for the field's response): 21 s on 4 vCPUs (AMD EPYC).", "phono3py and FourPhonon, phonon Boltzmann transport with three-phonon scattering and randomly sampled four-phonon processes, after a fit of force constants to given forces (8 atoms, 1,331 three-phonon q-points): 54 s on 16 vCPUs (AMD EPYC).", "Together these used 3.7 vCPU-hours."]}}